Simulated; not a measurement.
{"formula": "Ba2TbNbO6", "space_group": "I4/m", "property": "Bader charges", "method": {"name": "r²SCAN, with Bader's analysis of the density", "program": "our DFT code", "known_error": "In our tests on ten compounds of lanthanides with 4f in the core, our DFT code's charge on the lanthanide was 0.03 to 0.08 e higher than VASP's, and no other element's differed by more."}, "notes": ["A Bader charge is not an oxidation state: in a salt it's usually smaller, and in an alloy it also counts how the atoms share the space.", "Our own script averages the atoms' charges, and gives any maximum of the density on a bond between two like atoms of a non-metal or metalloid to those atoms.", "The remaining notes are on the crystal's structure and ground state.", "Tb is calculated as trivalent, with its 4f electrons held in the core, so their moment and levels are left out. Its PAW file is pslibrary's, regenerated with an added f projector that was set by agreement with VASP.", "Tb's filled 4f level can really lie above the anions' bands, and narrow the gap greatly.", "The gap in r²SCAN is usually too narrow, unless a real 4f level lies inside it."], "values": {"mean_charges_e": {"Ba": 1.58, "Tb": 2.16, "Nb": 2.87, "O": -1.36}, "mean_basin_volumes_Å3": {"Ba": 22.9, "Tb": 13.3, "Nb": 8.8, "O": 14.0}}, "structure": {"cell": {"a": 5.975, "c": 8.518}, "sites": [["Ba", "4d", 0, 0.5, 0.25], ["Tb", "2a", 0, 0, 0], ["Nb", "2b", 0, 0, 0.5], ["O", "4e", 0, 0, 0.2651], ["O", "8h", 0.2343, 0.2967, 0]], "relaxed_in": "r²SCAN", "starting_structure": "a measured one from the Crystallography Open Database"}, "ground_state": {"method": "r²SCAN", "program": "our DFT code", "energy_above_hull_meV_per_atom": 0, "magnetic_order_without_4f_moments": "none"}, "run_times": {"this_property": ["Our DFT code, r²SCAN single point with Bader charges (10 atoms, 245 k-points): 11 s on 4 vCPUs (AMD EPYC)."]}}